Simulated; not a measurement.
{"formula": "Ba3Sc4O9", "space_group": "R-3m", "property": "Seebeck coefficient against doping and temperature", "of": {"carriers": "electrons"}, "method": {"name": "Boltzmann equation at a constant relaxation time, on HSE06's bands with spin–orbit coupling, as our own script fitted them to its levels and r²SCAN's", "program": "The DFT code and BoltzTraP2 26.3.1"}, "notes": ["BoltzTraP2 interpolated the bands from 117 k-points that symmetry leaves distinct, and misses further points near the edges by about 2 meV.", "Each mass is that of one parabolic band with as many electrons and the same conductivity or Seebeck coefficient.", "The values without an axis are for grains of all orientations side by side.", "While one sign of carrier conducts, the coefficient depends on how the relaxation time changes with energy, and not on its length. The second set of values has scattering in proportion to the density of states, which in doped crystals missed measurements by more, nearly always falling short, and sometimes had the wrong sign.", "The highest power factor is sought among the dopings of 10¹⁷ to 10²¹ per cm³ that give the coefficient the carriers' own sign, and leave the Fermi level within 0.5 eV of the gap.", "Doping only moves the Fermi level in the static crystal's bands, which is crude at 10²¹ per cm³. Phonon drag and polarons are left out, and whether the crystal can be so doped or so heated isn't calculated.", "The remaining notes are on the crystal's structure and ground state.", "The gap in r²SCAN is typically 20 to 30% too narrow, by our tests."], "caution": "Some of these results are doubtful; see the notes after them.", "values": {"net_doping_per_cm3": [1e+18, 1e+19, 1e+20, 1e+21], "seebeck_coefficient_microvolt_per_K": {"300 K": [-688, -490, -294, -113], "600 K": [-753, -555, -356, -160], "900 K": [-781, -582, -384, -184]}, "seebeck_coefficient_with_scattering_by_density_of_states_microvolt_per_K": {"300 K": [-637, -439, -246, -89], "600 K": [-729, -531, -334, -149], "900 K": [-773, -574, -377, -184]}, "seebeck_coefficient_by_axis_microvolt_per_K": {"a": {"300 K": [-682, -484, -288, -111], "600 K": [-755, -557, -359, -166], "900 K": [-786, -588, -390, -191]}, "c": {"300 K": [-694, -496, -300, -114], "600 K": [-750, -552, -354, -154], "900 K": [-775, -576, -378, -176]}}, "conductivity_over_relaxation_time_1e18_per_ohm_m_s": {"300 K": [0.013, 0.13, 1.3, 12], "600 K": [0.011, 0.11, 1.1, 9.7], "900 K": [0.009, 0.09, 0.89, 8.3]}, "conductivity_over_relaxation_time_by_axis_1e18_per_ohm_m_s": {"a": {"300 K": [0.01, 0.1, 0.99, 8.3], "600 K": [0.008, 0.079, 0.79, 7.2], "900 K": [0.0068, 0.068, 0.67, 6.3]}, "c": {"300 K": [0.02, 0.2, 2.0, 18], "600 K": [0.016, 0.16, 1.6, 15], "900 K": [0.013, 0.13, 1.3, 12]}}, "fermi_level_above_the_conduction_band_bottom_eV": {"300 K": [-0.15, -0.08, -0.02, 0.06], "600 K": [-0.35, -0.23, -0.1, 0.03], "900 K": [-0.56, -0.38, -0.2, 0.0]}, "conductivity_mass_in_electron_masses": {"300 K": [2.1, 2.1, 2.1, 2.4], "600 K": [2.6, 2.6, 2.6, 2.9], "900 K": [3.1, 3.1, 3.1, 3.4]}, "seebeck_mass_in_electron_masses": {"300 K": [4.5, 4.5, 4.5, 4.2], "600 K": [3.7, 3.7, 3.7, 3.3], "900 K": [3.1, 3.1, 3.1, 2.8]}, "highest_power_factor_over_relaxation_time_1e10_W_per_m_K2_s": {"300 K": 17, "600 K": 25, "900 K": 28}, "doping_at_that_power_factor_per_cm3": {"300 K": 5e+20, "600 K": 7e+20, "900 K": 9e+20}, "seebeck_coefficient_at_that_power_factor_microvolt_per_K": {"300 K": -167, "600 K": -186, "900 K": -191}, "gap_of_these_bands_eV": 4.95}, "structure": {"cell": {"a": 5.789, "c": 23.816}, "sites": [["Ba", "3a", 0, 0, 0], ["Ba", "6c", 0, 0, 0.4211], ["Sc", "6c", 0, 0, 0.1577], ["Sc", "6c", 0, 0, 0.2821], ["O", "9e", 0.5, 0, 0], ["O", "18h", 0.1614, 0.8386, 0.7769]], "relaxed_in": "r²SCAN", "starting_structure": "a calculated one, made by putting other elements into a structure from the Materials Project or the Crystallography Open Database and relaxing it with the learned potential PET-OMat"}, "ground_state": {"method": "r²SCAN", "program": "dft", "energy_above_hull_meV_per_atom": 0, "magnetic_order": "none"}, "notes_on_the_results": {"notes": ["The bands are r²SCAN's, corrected by a fit to HSE06's own levels at 35 k-points. Near the edges the fit misses a point that is left out of it by about 4 meV, on average.", "The bands have a gap of 4.95 eV, against a gap of 3.97 eV in r²SCAN with spin–orbit coupling.", "Within 0.3 eV of their bottom, the conduction bands have minima at the zone-boundary point k = (0.5, 0, 0.5) (3 valleys) and at Γ (one valley, 0.15 eV higher). Here k is in the reciprocal axes of the conventional cell. Valleys with a barrier of under 15 meV between them count as one."], "on_the_method": {"known_error": "In our only tests with gaps over 1 eV in r²SCAN, on three oxides and TiCoSb, whose gaps reach 2.2 eV, it fell short of all 14 measured coefficients, typically by a third."}}, "run_times": {"this_property": ["r²SCAN+SOC single point with band energies, 5 runs (16 atoms, 49 k-points): from 11 s (bands at 5 k-points) to 28 s (bands at 56 k-points) on 16 vCPUs (AMD EPYC), summing to 97 s.", "Gaussian-process model of a hybrid's correction to the bands, 3 runs: 1 to 2 s each on 4 vCPUs (AMD EPYC), summing to 4 s.", "HSE06+SOC single point with band energies, 2 runs (16 atoms, 25 k-points, light settings): 2.2 min (bands at 12 k-points) and 2.6 min (bands at 18 k-points) on 16 vCPUs (AMD EPYC).", "BoltzTraP2, band interpolation and Boltzmann transport (16 atoms, 16 bands, 117 irreducible k-points): 6 s on 4 vCPUs (AMD EPYC).", "BoltzTraP2, band interpolation and search for valleys (16 atoms, 16 bands, 117 irreducible k-points): 3 s on 4 vCPUs (AMD EPYC).", "Together these used 1.7 vCPU-hours."]}}